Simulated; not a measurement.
{"formula": "BaIn6", "space_group": "P4/nbm", "property": "relaxed structure and formation energy", "method": {"name": "r²SCAN", "program": "dft", "known_error": "On alloys and other crystals with few anions or none in our tests, it missed measured formation enthalpies by 0.05 eV per atom and volumes by 1.5% on average. Its competing phases and elements may have used any of our builds. Put on one zero, their energies agreed within 0.13 meV per atom in nine of ten, but about one magnetic run in fifty ended in another state."}, "notes": ["The hull is built from a list of measured and predicted phases of these elements, in the same method. Most of those were relaxed by a learned potential and then loosely by DFT, which in a few left the potential's cell as it was.", "The states at the Fermi level are averaged over about 0.1 eV.", "A label such as In1 counts that element's sites, in the structure's order.", "The formation energy is relative to bcc Ba and tetragonal In."], "structure": {"origin_choice": 2, "cell": {"a": 6.86, "c": 8.886}, "sites": [["Ba", "2c", 0.75, 0.25, 0], ["In", "4g", 0.25, 0.25, 0.1642], ["In", "8m", 0.0528, 0.9472, 0.3501]], "relaxed_in": "r²SCAN", "before_relaxation": {"source": "a calculated one from the Alexandria database", "space_group": "P4/nbm", "origin_choice": 2, "cell": {"a": 6.871, "c": 8.976}, "sites": [["Ba", "2c", 0.75, 0.25, 0], ["In", "4g", 0.25, 0.25, 0.1643], ["In", "8m", 0.0691, 0.9309, 0.3548]]}}, "values": {"formation_energy_eV_per_atom": -0.335, "energy_above_hull_meV_per_atom": 36, "cohesive_energy_eV_per_atom": 2.68, "band_gap_eV": 0.0, "states_at_fermi_level_per_eV_per_atom": 0.27, "unenhanced_sommerfeld_coefficient_mJ_per_K2_per_mol_of_atoms": 0.63, "density_g_per_cm3": 6.56, "volume_Å3_per_atom": 29.87, "magnetic_order": "none", "dimensions_of_bonding": 3, "is_polar": false, "nearest_neighbours_Å": {"In–In": 2.85, "Ba–In": 3.65}, "neighbours": {"Ba": "12 In (4 at 3.65 and 8 at 3.73 Å)", "In1": "5 In (1 at 2.92 and 4 at 2.98 Å) and 4 Ba at 3.73 Å", "In2": "7 In (1 at 2.85, 2 at 2.98 and 4 at 3.51 Å) and 1 Ba at 3.65 Å"}, "lowest_mixture_of_other_formulas": [{"formula": "BaIn7", "space_group": "P4/mmm", "share_of_atoms": 0.762, "formation_energy_eV_per_atom": -0.326, "structure_is_by_analogy": true}, {"formula": "BaIn4", "space_group": "I4/mmm", "share_of_atoms": 0.238, "formation_energy_eV_per_atom": -0.513, "structure_is_from": "the Materials Project"}], "energy_above_that_mixture_meV_per_atom": 36}, "notes_on_the_results": {"notes": ["DFT reaches this structure both by itself and after a learned potential has taken the relaxation's first steps. No distortion of lower symmetry was looked for, except any that an order of spins or orbitals brings, so the crystal may be unstable against one.", "No other structure of this formula was found to lie lower.", "No moments survive from a start with parallel spins.", "Its electrons could fill whole bands, but these overlap the next by at least 1.00 eV."]}, "run_times": {"relaxation_and_ground_state": ["The learned potential PET-MAD, first guess at the structure, which DFT may not use (14 atoms): 15 s on 4 vCPUs (AMD EPYC).", "r²SCAN single point, 5 runs (14 atoms): from 11 s (72 k-points, light settings) to 20 s (36 k-points, spin-polarised) on 4 vCPUs (AMD EPYC), summing to 85 s.", "r²SCAN relaxation, 2 runs (14 atoms, 96 k-points): 14 s (5 steps) and 18 s (9 steps) on 16 vCPUs (AMD EPYC).", "r²SCAN relaxation (14 atoms, 36 k-points, 6 steps): 19 s on 4 vCPUs (AMD EPYC).", "r²SCAN single point with band energies (14 atoms, 96 k-points, bands at 78 k-points): 15 s on 16 vCPUs (AMD EPYC).", "Together these used 20 vCPU-minutes."]}}